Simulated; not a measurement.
{"formula": "LiAgSnBr4", "space_group": "Imma", "property": "spin–orbit splittings at the band edges", "method": {"name": "r²SCAN with spin–orbit coupling", "program": "dft", "known_error": "In our tests on 11 semiconductors with no atom heavier than tellurium, r²SCAN's split-off energies were typically 5% under the measured ones (in Carrier and Wei, arXiv:cond-mat/0403409), while its gaps are usually too narrow, and its spin splittings have had only one test against measurement (Sakano et al., arXiv:1205.3005)."}, "notes": ["The bands, and so the gap, were made self-consistent with spin–orbit coupling, with no atom moved.", "The crystal has an inversion, which with time reversal keeps every level twofold, so no band's spins are split.", "Coordinates of k are in the reciprocal axes of the conventional cell.", "The remaining notes are on the crystal's structure and ground state.", "r²SCAN+rVV10 puts Cu's and Ag's filled d levels too high, so such a compound's gap is typically 1 to 2 eV too narrow, and can close."], "structure": {"cell": {"a": 8.159, "b": 8.388, "c": 11.728}, "sites": [["Li", "4e", 0, 0.25, 0.6421], ["Ag", "4c", 0.25, 0.25, 0.25], ["Sn", "4a", 0, 0, 0], ["Br", "8h", 0, 0.0121, 0.2521], ["Br", "8i", 0.2405, 0.25, 0.501]], "relaxed_in": "r²SCAN+rVV10", "starting_structure": "a calculated one from the Alexandria database"}, "values": {"r²SCAN_gap_without_the_coupling_eV": 2.93, "r²SCAN_gap_with_the_coupling_eV": 2.87, "valence_top_at": "near k = (0.11, 0.01, 1)", "conduction_bottom_at": "zone-boundary point k = (0.5, 0, 0.5)", "valence_spin_splitting_meV": 0, "valence_spin_splitting_coefficient_α_eV_Å": 0, "conduction_spin_splitting_meV": 0, "conduction_spin_splitting_coefficient_α_eV_Å": 0}, "ground_state": {"method": "r²SCAN+rVV10", "program": "dft", "energy_above_hull_meV_per_atom": 45, "magnetic_order": "none"}, "notes_on_the_results": {"notes": ["Without the coupling, neither edge is a threefold level that lies clear of the other bands, so no split-off energy is given."]}, "run_times": {"this_property": ["r²SCAN single point, 2 runs (14 atoms): 11 s (3×3×3 k-mesh) and 14 s (5×5×5 k-mesh) on 4 vCPUs (Intel Xeon).", "r²SCAN single point with band energies (14 atoms, 3×3×3 k-mesh, bands at 55 k-points): 5 s on 16 vCPUs (AMD EPYC).", "r²SCAN single point with band energies, 2 runs (14 atoms, 3×3×3 k-mesh): 27 s (bands at 32 k-points) and 31 s (bands at 25 k-points) on 4 vCPUs (Intel Xeon).", "r²SCAN+SOC single point with band energies (14 atoms, 3×3×3 k-mesh, with a search for the band edges over many further k-points): 16 s on 16 vCPUs (Intel Xeon).", "Together these used 11 vCPU-minutes."]}}